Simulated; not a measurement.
{"formula": "CsYHgSe3", "space_group": "Cmcm", "property": "the gap in a hybrid that is tuned to an exact condition in this crystal", "method": {"name": "an optimally tuned hybrid, starting from the crystal as relaxed in r²SCAN+rVV10", "program": "Our DFT code; Quantum ESPRESSO 7.5 and the patched development version 8.0dev_s227 for the tuning; Wannier90 4.0.3", "run_in": "an optimally tuned hybrid with spin–orbit coupling", "in_general": "It is a PBE-based variant of Wing et al.'s hybrid (arXiv:2012.03278). Exact exchange has a share 1/ε∞ at long range. At short range it is tuned until removing an electron from a valence Wannier function costs its level's depth. Elements beyond Ni bring spin–orbit coupling. On 16 simple solids' measured cells, ours missed measured gaps by 0.13 eV on average, 0.4 at worst, allowing for omitted zero-point motion. Quantum ESPRESSO gives the energies, Wannier90 the function, pydefect the images' term and our DFT code the bands. Our own scripts find the share and the function's level and spread, and take spin–orbit coupling and off-mesh edges from a simpler hybrid.", "caveats": ["With r²SCAN's permittivity in place of a hybrid's, this version's gaps lay 0.1 eV under the published method's on average in 16 solids, and 0.3 eV under at most."]}, "notes": ["The crystal as relaxed in r²SCAN+rVV10 was calculated, with no atom moved, in a hybrid based on PBE whose share of exact exchange changes smoothly with the distance between electrons, from one value to another, and is half-way at 1.3 Å. That distance, set by a range parameter of 0.2 per bohr, is held fixed. Quantum ESPRESSO and Wannier90 tuned the share, and our DFT code gave the bands.", "The share at short range was tuned on a Wannier function of the topmost isolated valence bands (8 per formula unit). Of the functions nearest to Se, which make up 89% of the levels near the valence top, it had the highest mean level in a first trial. Its centre is 0.75 Å from Se, and its spread is 6.44 Å².", "None of the solids behind this hybrid's stated error has an element beyond Ba, so its error here may be larger."], "values": {"band_gap_by_the_optimally_tuned_hybrid_in_eV": 2.73, "excess_of_the_least_direct_gap_over_the_band_gap_by_the_optimally_tuned_hybrid_in_eV": 0, "tuned_share_of_exact_exchange_at_short_range_in_%": 29.1, "spread_of_the_Wannier_function_that_it's_tuned_on_in_Å²": 6.44}, "structure": {"cell": {"a": 4.237, "b": 15.836, "c": 11.044}, "sites": [["Cs", "4c", 0, 0.2563, 0.25], ["Y", "4a", 0, 0, 0], ["Hg", "4c", 0, 0.549, 0.25], ["Se", "4c", 0, 0.9401, 0.25], ["Se", "8f", 0, 0.3777, 0.5401]], "relaxed_in": "r²SCAN+rVV10", "starting_structure": "a measured one from the Crystallography Open Database"}, "notes_on_the_results": {"notes": ["At long range the share is 17.8%, the inverse of the electronic permittivity, which by perturbation theory in r²SCAN is 5.62, the mean of the principal values 4.41, 6.03 and 6.42.", "In exact theory, taking an electron out of the highest filled level costs just that level's depth. A solid's bands are too spread out to show whether a hybrid obeys this, so it is asked of the function. In a cell of 36 atoms, with 0.36 eV added for the hole's periodic images, taking the electron out cost 0.02 eV more than the depth at a share of 27%, and 0.02 eV less than the depth at a share of 31%. A straight line through those gives the tuned share, 29.1%. An error of a tenth in the images' term would move that by 3.2 points.", "Band gap in the tuned hybrid, with spin–orbit coupling: 2.73 eV, direct, at Γ. Without the coupling the band gap is 2.83 eV. The change that the coupling makes was found on a coarser k-mesh."]}, "run_times": {"this_calculation": ["Our DFT code, r²SCAN DFPT permittivity and Born charges with their ground state (12 atoms, 40 k-points, further k-points of its own for the field's response): 2.2 min on 16 vCPUs (Intel Xeon).", "pydefect, image-charge correction: 2 s on 4 vCPUs (AMD EPYC).", "Our DFT code, PBE0 single point with band energies, 2 runs (12 atoms, bands at 2 k-points): 47 s (12 k-points) and 66 s (24 k-points) on 16 vCPUs (AMD EPYC).", "Our DFT code, range-separated hybrid single point, 2 runs (12 atoms): 34 s (12 k-points) and 41 s (24 k-points) on 16 vCPUs (AMD EPYC).", "Our DFT code, r²SCAN+SOC single point with band energies (12 atoms, 20 k-points, with a search for the band edges over many further k-points): 13 s on 16 vCPUs (AMD EPYC).", "Our DFT code, PBE0+SOC single point (12 atoms, 12 k-points): 3.8 min on 16 vCPUs (AMD EPYC)."]}}